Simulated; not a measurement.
{"formula": "Fe4Ga", "space_group": "I4/m", "property": "Raman spectrum", "method": {"name": "harmonic modes at Γ, from force constants by displacements in r²SCAN", "program": "The DFT code, with our own scripts for the modes and their symmetries", "known_error": "In our tests on 8 metals, half of 23 measured Raman lines were met within 2.1%, but three were 13 to 15% off."}, "notes": ["The lines' areas aren't calculated.", "Scattering by magnons is left out.", "The k-points can move a metal's low modes far: in our tests a denser mesh raised one by half in one metal, and made a large imaginary one real in another.", "Wavevectors q are in the reciprocal axes of the conventional cell.", "The remaining notes are on the crystal's structure and ground state.", "r²SCAN puts the magnetic metals Cr, Fe and Co too low in energy beside many of their compounds, so one that has been made can seem unstable, most of all where that element is among its competing phases.", "r²SCAN can give a metal moments that are too large, or that the real one lacks, and can choose the wrong order."], "caution": "Some of these results are doubtful; see the notes after them.", "structure": {"cell": {"a": 5.58, "c": 3.917}, "sites": [["Fe", "8h", 0.2018, 0.4008, 0], ["Ga", "2a", 0, 0, 0]], "relaxed_in": "r²SCAN", "starting_structure": "a calculated one from the Alexandria database"}, "values": {"lines_allowed_by_symmetry": 5, "strongest_line_cm-1": null, "strongest_line_percent_of_area": null, "strongest_line_efficiency_1e-9_per_cm_per_sr": null, "total_efficiency_1e-9_per_cm_per_sr": null, "lines": [{"frequency_cm-1": 176, "symmetry": "Bg", "kinetic_energy_and_motion": "Fe 100%"}, {"frequency_cm-1": 193, "symmetry": "Ag", "kinetic_energy_and_motion": "Fe 100%"}, {"frequency_cm-1": 225, "symmetry": "Eg", "kinetic_energy_and_motion": "Fe 100%"}, {"frequency_cm-1": 268, "symmetry": "Ag", "kinetic_energy_and_motion": "Fe 100%"}, {"frequency_cm-1": 274, "symmetry": "Bg", "kinetic_energy_and_motion": "Fe 100%"}], "optical_modes_by_where_symmetry_allows_them": {"Raman": "2Ag + 2Bg + Eg", "infrared": "Au + 2Eu", "neither Raman nor infrared": "Bu"}}, "ground_state": {"method": "r²SCAN", "program": "dft", "energy_above_hull_meV_per_atom": 69, "magnetic_order": "ferromagnetic"}, "notes_on_the_results": {"notes": ["In r²SCAN the crystal has no gap, so any laser would be in resonance.", "Its harmonic spectrum, by frozen waves, has a mode of 58i cm⁻¹ at q = (2/3, 1/3, 0), so the crystal may distort at 0 K, and all of this is for the undistorted structure. r²SCAN can invent an imaginary mode in a magnetic metal: in our test it gave a stable ferromagnet (hcp Co) a large one, in two programs.", "The remaining notes are on the crystal's structure and ground state.", "Learned potentials relaxed some other structures of this formula and put them higher, and DFT didn't calculate them, so one may still be lower."]}, "run_times": {"this_property": ["r²SCAN finite-difference Γ-point phonons with their ground state (5 atoms, 2,048 k-points, spin-polarised): 5.0 min on 16 vCPUs (Intel Xeon)."]}}